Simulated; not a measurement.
{"formula": "BaPt3In2", "space_group": "P6/mmm", "property": "orbital make-up of the electronic states", "method": {"name": "r²SCAN, with Löwdin's projections of the states", "program": "our DFT code", "known_error": "In our tests on 61 crystals, our DFT code and VASP agreed within 0.05 eV on a centre and 1 point on a share nine times in ten, but another choice of orbitals often changes a share by 10 to 60% of itself, and typically moves a centre by 0.1 eV, or by 0.3 for an early metal's d and 0.7 for a metal's p."}, "notes": ["Our DFT code projects the states on free atoms' orbitals, made orthogonal by Löwdin's method, and our own script averages over energy, so counts and shares are approximate.", "A shell's centre is the mean energy of the middle 80% of its filled states, over all its element's atoms, and its marks are the means around their 10% and 90% points. Its count includes its share of the bonds, so a formally empty shell has one too.", "Energies are from the Fermi level, and states are counted down to −12 eV, or −17 for Ba 5p, In 5s and In 5p. A shell may have gaps between its marks, so its centre is a mean and needn't be a level. Weight in a distant band can pull a mark far out, and the centre too.", "Densities of states are of both spins, and are converged to about 5%, except beside narrow peaks and in dips. Those at the Fermi level are averaged over about 0.1 eV, so beside a steep edge they take in its tail.", "The rest of the states lies in shells that aren't named, such as most elements' outer s, or in no orbital, as between the atoms. Most metals' empty p shells aren't projected on, so their neighbours' counts and shares take in part of that weight.", "The empty d shell of Ba is projected on for the shares, and not for the counts.", "The d shell of Ba is wide enough to take in part of the neighbours' states, so its weight at the Fermi level can be too high.", "These states are calculated without spin–orbit coupling, which would split Ba 5p, In 5p and Pt 5d."], "values": {"filled_shells": {"Ba 5p": {"electrons_per_atom": 5.9, "centre_eV": -13.75, "lower_mark_eV": -14.0, "upper_mark_eV": -12.7}, "Pt 5d": {"electrons_per_atom": 9.1, "centre_eV": -3.19, "lower_mark_eV": -4.9, "upper_mark_eV": -1.8}, "In 5s": {"electrons_per_atom": 1.2, "centre_eV": -6.35, "lower_mark_eV": -8.7, "upper_mark_eV": -1.6}, "In 5p": {"electrons_per_atom": 2.3, "centre_eV": -3.66, "lower_mark_eV": -8.0, "upper_mark_eV": -0.6}}, "states_at_the_fermi_level_per_eV_per_atom": 0.28, "mean_states_per_eV_per_atom_in_ranges_from_the_fermi_level": {"−1.5 to 0 eV": 0.39, "−0.3 to 0 eV": 0.3, "0 to 0.3 eV": 0.26, "0 to 1.5 eV": 0.47}, "shares_at_the_fermi_level_percent": {"In 5p": 32, "Pt 5d": 32, "Ba 5d": 11, "In 5s": 7, "the rest": 17}, "states_at_the_fermi_level_per_eV_per_atom_of_its_element": {"Ba 5d": 0.19, "Pt 5d": 0.18, "In 5s": 0.062, "In 5p": 0.27}}, "structure": {"cell": {"a": 5.934, "c": 4.273}, "sites": [["Ba", "1a", 0, 0, 0], ["Pt", "3g", 0.5, 0, 0.5], ["In", "2c", "1/3", "2/3", 0]], "relaxed_in": "r²SCAN", "starting_structure": "a calculated one from the Alexandria database"}, "ground_state": {"method": "r²SCAN", "program": "our DFT code", "energy_above_hull_meV_per_atom": 6, "magnetic_order": "none"}, "notes_on_the_results": {"notes": ["Within 1.5 eV of the Fermi level the density of states, per eV and atom and averaged over about 0.1 eV, is highest (0.70) at +0.70 eV. Within 1.5 eV of the Fermi level it is lowest (0.25) at +0.15 eV."]}, "run_times": {"this_property": ["Our DFT code, r²SCAN single point with density of states, 2 runs (6 atoms, 392 k-points, 2,535-point k-mesh for the density of states): 25 to 36 s each on 4 vCPUs (AMD EPYC).", "Of these, the runs added for the analysis of the shells (methods run: r²SCAN) used 2.4 vCPU-minutes.", "Of these, the runs added for the analysis of the Fermi level (methods run: r²SCAN) used 1.7 vCPU-minutes.", "A calculation may also rest on runs that weren't added for it."]}}